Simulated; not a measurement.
{"material": "amorphous SiO₂/largely crystalline HfO₂ with an oxide layer of 50% Ga and 50% Sn", "family": "dipole layers between amorphous silica and largely crystalline hafnia", "design": {"dopant": "Sn", "codopant": "Ga", "share": 50}, "added_cations_1e14_per_cm2": {"Ga": 3.63, "Sn": 3.63}, "method": "Learned potentials made this structure. NEP89 quenched the two films, and PET-MAD relaxed them, and then, with every mass set to 25 u, melted the middle of the stack at 5000 K, held it at 3200 K for 4.5 ps, cooled it to 1400 K in 9 ps and then to 100 K, and relaxed it. r²SCAN at 500 eV (PAW, Γ point, dipole correction) then relaxed it for up to 12 steps, towards 0.12 eV/Å. Atoms tagged 0 stayed where the potentials put them, and those tagged 2 moved as one body. The undoped stacks' and crystalline oxides' values were calculated beforehand in the DFT code, with the same PAW files. A threshold shift is the vacuum step of a blank, which is the same stack with a layer of HfO₂, less this stack's.", "check_against_measurements": "This method missed its check: for six elements, differences between mean shifts were 0.32 V off, where 0.25 was allowed and predicting no change gives 0.44. That supports a large change's direction, and not its size. The other quantities are unchecked. No measured shift was compared for Ga. No measured shift was compared for Sn.", "limits": "There is no silicon channel, gate metal or fixed charge, and the layer was put at the interface by hand. The potentials have no explicit long-range electrostatics. PET-MAD's energies favour large dipoles more than r²SCAN's do, so it probably exaggerates differences between layers. The slab's free faces can set its gap. The melt's height is fixed by an assumed volume for each oxide, which the added thickness mostly repeats.", "note": "This is one small glass. Its step scatters from glass to glass by 0.6 to 1.2 V, depending on the layer, so only the mean of many is a prediction. A state's shares are as the DFT code divides it among the atoms, and another division would give other shares.", "zero_of_the_shifts": "The blank only adds HfO₂ to HfO₂, which should shift nothing, yet its vacuum step lies 0.26 ± 0.05 V from that of the stack with no layer, for an unknown cause. So the zero of these shifts is unsure by about that much, and those from the blank were mostly more negative than the measured ones.", "threshold_shift_of_all_cells_V": {"mean": 0.035, "standard_error": 0.071, "cells": 122, "mean_from_the_stack_with_no_layer": 0.296}, "r2SCAN": {"vacuum_step_hafnia_less_silica_eV": -1.805, "slab_gap_eV": 2.811, "highest_filled_state_shares": {"O": 0.96, "Si": 0.02, "Hf": 0.0, "Ga": 0.0, "Sn": 0.02}, "lowest_empty_state_shares": {"O": 0.58, "Si": 0.02, "Hf": 0.06, "Ga": 0.03, "Sn": 0.3}, "threshold_shift_V": 0.921, "largest_force_left_eV_per_angstrom": 0.486, "dopants": {"Ga": {"effective_coordination_number": 4.05, "oxygen_bond_angstrom": 1.876, "share_of_its_oxygens_on_Si": 0.2, "share_of_its_oxygens_on_Hf": 0.73}, "Sn": {"effective_coordination_number": 4.92, "oxygen_bond_angstrom": 2.031, "share_of_its_oxygens_on_Si": 0.53, "share_of_its_oxygens_on_Hf": 0.41}}, "Si_O_Si_bridges": 42, "oxygens_on_one_Si": 12, "O_O_bonds": 0}, "structure_from_the_learned_potentials": {"cell_angstrom": [10.5, 10.5, 29.0], "elements": "O Si O O O O Si O O O Si O O Si O O Si Si Si O O Si O O O Si Si O Si O O O Si O O Si Si O O Si O Si O Si O O O O Si Si O O Si O O Si O O Si O O O O O O O Si O O O Si O O O Hf O O O O O Hf O O Hf O O Hf O O O Hf O O O Hf O O O Hf O Hf O O O O O O O O O O O Hf O O Hf Hf Hf O O Hf O O Hf Hf Hf Hf Hf Hf Hf O O O Hf Hf Hf O O O O O O Hf O Ga O O O O O Sn Sn O Sn O O O O Ga Sn O Ga O O O Ga", "tags": "0100100010110011011101001011001101001001100010000001001000010111011011111122122211121122122121122121112221121222221121222221212221111111211112121111111111111111111111", "positions_angstrom": [[7.891, 5.193, 6.426], [9.269, 1.972, 10.716], [6.822, 0.282, 8.156], [1.609, 0.13, 8.106], [2.0, 1.53, 10.341], [0.536, 1.276, 5.985], [8.693, 3.921, 7.09], [8.406, 7.182, 8.127], [3.994, 0.99, 12.007], [0.491, 7.145, 8.019], [8.96, 4.737, 10.167], [7.846, 1.835, 9.946], [2.058, 3.404, 5.476], [9.74, 7.282, 9.066], [9.824, 6.083, 10.139], [7.071, 8.923, 10.039], [4.563, 2.6, 8.364], [4.439, 9.996, 11.578], [10.155, 5.882, 15.239], [7.509, 5.092, 10.731], [5.439, 8.671, 7.859], [10.147, 8.636, 11.678], [3.94, 5.146, 5.337], [1.858, 6.798, 5.746], [5.352, 6.155, 9.541], [4.308, 0.776, 6.036], [6.089, 5.774, 10.926], [3.556, 8.889, 12.296], [6.03, 9.64, 9.009], [7.02, 7.79, 5.953], [6.049, 9.75, 12.371], [3.215, 5.911, 13.086], [7.302, 1.797, 8.422], [9.924, 8.611, 10.027], [4.41, 7.724, 5.591], [0.564, 7.515, 6.423], [7.062, 8.537, 11.599], [9.622, 7.086, 5.795], [4.414, 2.258, 5.287], [3.982, 4.482, 12.748], [9.085, 1.353, 12.177], [1.221, 1.483, 8.908], [6.127, 2.892, 8.462], [3.434, 6.524, 6.073], [10.214, 1.398, 9.501], [3.928, 3.719, 7.41], [5.436, 10.142, 5.678], [4.317, 1.161, 7.627], [8.194, 6.815, 6.547], [3.628, 3.622, 5.821], [8.135, 2.38, 7.138], [2.858, 5.638, 10.309], [0.884, 2.815, 6.405], [3.536, 6.479, 7.683], [4.581, 3.975, 14.142], [1.424, 10.497, 6.484], [8.848, 4.271, 8.651], [2.868, 0.084, 5.748], [5.616, 8.594, 6.242], [9.653, 3.542, 10.981], [0.703, 9.109, 6.166], [6.29, 7.15, 11.819], [7.916, 8.518, 17.779], [4.89, 10.175, 10.033], [10.112, 3.799, 6.317], [4.137, 2.709, 9.894], [3.762, 6.535, 9.268], [1.507, 2.741, 7.921], [5.223, 4.742, 11.777], [0.23, 9.887, 12.535], [3.256, 2.16, 11.112], [3.368, 7.996, 9.862], [5.052, 8.572, 17.872], [10.019, 1.705, 15.451], [10.066, 0.596, 22.183], [8.319, 9.98, 21.896], [10.052, 1.272, 19.994], [6.567, 9.658, 23.708], [8.317, 7.256, 21.704], [8.314, 2.007, 21.697], [2.985, 4.785, 18.314], [3.092, 6.098, 20.078], [2.991, 4.733, 16.217], [4.815, 8.511, 23.286], [10.122, 5.844, 20.006], [9.044, 9.331, 14.985], [1.315, 8.512, 23.289], [1.315, 4.734, 21.899], [1.138, 3.431, 18.0], [4.815, 9.981, 21.894], [8.315, 3.258, 23.283], [1.735, 0.664, 17.997], [8.316, 4.732, 21.897], [1.405, 6.09, 18.12], [8.263, 7.41, 19.547], [3.067, 1.965, 23.653], [3.07, 7.216, 23.661], [8.197, 5.724, 18.318], [6.566, 5.845, 22.188], [3.124, 0.817, 20.127], [6.515, 9.898, 18.427], [4.894, 1.098, 15.212], [4.813, 4.733, 21.898], [6.562, 7.217, 23.656], [6.565, 1.966, 23.651], [6.343, 8.786, 15.309], [8.807, 6.32, 14.498], [4.812, 7.258, 21.701], [6.559, 6.444, 16.375], [4.813, 2.007, 21.697], [10.062, 1.964, 23.656], [1.315, 9.982, 21.896], [3.065, 0.596, 22.182], [1.312, 7.26, 21.707], [2.373, 2.231, 15.414], [8.21, 2.043, 19.522], [8.317, 8.51, 23.287], [1.228, 7.427, 19.642], [3.064, 9.658, 23.709], [1.312, 2.009, 21.699], [4.814, 3.258, 23.283], [10.067, 9.657, 23.712], [10.063, 7.215, 23.665], [4.162, 2.906, 15.716], [10.065, 5.848, 22.191], [1.434, 1.922, 19.476], [1.314, 3.26, 23.285], [6.567, 0.594, 22.181], [3.064, 5.848, 22.19], [10.084, 5.062, 18.044], [6.573, 8.64, 19.968], [6.574, 3.342, 19.377], [9.873, 6.7, 16.675], [6.42, 4.872, 17.852], [4.809, 7.351, 19.6], [4.816, 2.208, 19.514], [6.565, 4.406, 23.711], [6.434, 6.113, 20.01], [6.593, 0.818, 20.043], [4.784, 0.615, 18.196], [6.79, 3.564, 16.316], [10.065, 4.405, 23.713], [8.19, 7.76, 15.836], [3.063, 4.406, 23.713], [5.126, 7.583, 16.278], [4.67, 5.951, 18.089], [0.69, 7.449, 11.992], [10.225, 4.348, 15.915], [7.7, 1.168, 14.529], [1.012, 6.226, 14.529], [9.544, 0.351, 13.833], [6.141, 10.466, 14.362], [10.042, 8.393, 19.571], [2.575, 7.238, 11.581], [9.038, 3.197, 18.035], [2.9, 8.574, 19.328], [8.541, 8.565, 12.217], [4.565, 3.368, 17.73], [0.9, 2.846, 16.138], [8.236, 2.256, 16.276], [7.765, 0.946, 17.753], [2.737, 6.117, 15.002], [2.972, 3.357, 12.148], [3.055, 3.307, 19.741], [3.57, 7.614, 15.472], [3.177, 10.196, 18.535]]}, "structure_after_r2SCAN": {"cell_angstrom": [10.5, 10.5, 29.0], "elements": "O Si O O O O Si O O O Si O O Si O O Si Si Si O O Si O O O Si Si O Si O O O Si O O Si Si O O Si O Si O Si O O O O Si Si O O Si O O Si O O Si O O O O O O O Si O O O Si O O O Hf O O O O O Hf O O Hf O O Hf O O O Hf O O O Hf O O O Hf O Hf O O O O O O O O O O O Hf O O Hf Hf Hf O O Hf O O Hf Hf Hf Hf Hf Hf Hf O O O Hf Hf Hf O O O O O O Hf O Ga O O O O O Sn Sn O Sn O O O O Ga Sn O Ga O O O Ga", "tags": "0100100010110011011101001011001101001001100010000001001000010111011011111122122211121122122121122121112221121222221121222221212221111111211112121111111111111111111111", "positions_angstrom": [[7.891, 5.193, 6.426], [9.28, 1.964, 10.665], [6.822, 0.282, 8.156], [1.609, 0.13, 8.106], [1.98, 1.452, 10.345], [0.536, 1.276, 5.985], [8.693, 3.921, 7.09], [8.406, 7.182, 8.127], [4.02, 0.971, 11.991], [0.491, 7.145, 8.019], [8.938, 4.712, 10.179], [7.833, 1.844, 9.949], [2.058, 3.404, 5.476], [9.74, 7.282, 9.066], [9.75, 6.092, 10.158], [7.063, 8.861, 9.986], [4.563, 2.6, 8.364], [4.452, 9.969, 11.561], [9.51, 5.503, 14.882], [7.48, 4.965, 10.789], [5.439, 8.671, 7.859], [10.08, 8.48, 11.694], [3.94, 5.146, 5.337], [1.858, 6.798, 5.746], [5.332, 5.842, 9.5], [4.308, 0.776, 6.036], [6.034, 5.603, 10.932], [3.5, 8.899, 12.265], [6.03, 9.64, 9.009], [7.02, 7.79, 5.953], [6.043, 9.616, 12.292], [3.008, 5.815, 13.041], [7.302, 1.797, 8.422], [9.948, 8.607, 10.034], [4.41, 7.724, 5.591], [0.564, 7.515, 6.423], [7.002, 8.385, 11.513], [9.622, 7.086, 5.795], [4.414, 2.258, 5.287], [3.839, 4.41, 12.761], [9.213, 1.23, 12.067], [1.221, 1.483, 8.908], [6.127, 2.892, 8.462], [3.434, 6.524, 6.073], [10.194, 1.43, 9.422], [3.928, 3.719, 7.41], [5.436, 10.142, 5.678], [4.317, 1.161, 7.627], [8.194, 6.815, 6.547], [3.628, 3.622, 5.821], [8.135, 2.38, 7.138], [2.786, 5.612, 10.256], [0.884, 2.815, 6.405], [3.536, 6.479, 7.683], [4.26, 3.88, 14.213], [1.424, 10.497, 6.484], [8.848, 4.271, 8.651], [2.868, 0.084, 5.748], [5.616, 8.594, 6.242], [9.659, 3.525, 10.986], [0.703, 9.109, 6.166], [6.142, 7.05, 11.714], [7.386, 8.26, 17.445], [4.891, 10.192, 10.018], [10.112, 3.799, 6.317], [4.107, 2.691, 9.886], [3.806, 6.41, 9.25], [1.507, 2.741, 7.921], [5.153, 4.67, 11.891], [0.012, 9.602, 12.797], [3.239, 2.099, 11.092], [3.618, 7.893, 9.899], [4.398, 8.379, 17.585], [9.796, 1.404, 15.43], [9.509, 0.268, 21.858], [7.762, 9.652, 21.572], [9.501, 0.904, 19.681], [6.01, 9.33, 23.383], [7.76, 6.928, 21.38], [7.757, 1.678, 21.372], [2.409, 4.472, 18.044], [2.524, 5.774, 19.768], [2.114, 4.276, 15.904], [4.258, 8.182, 22.961], [9.577, 5.554, 19.699], [8.078, 9.245, 14.626], [0.758, 8.184, 22.964], [0.758, 4.406, 21.574], [0.607, 3.149, 17.747], [4.258, 9.653, 21.569], [7.758, 2.929, 22.958], [1.221, 0.298, 17.692], [7.759, 4.403, 21.572], [0.851, 5.821, 17.814], [7.708, 7.159, 19.23], [2.51, 1.637, 23.328], [2.513, 6.888, 23.336], [7.665, 5.516, 17.974], [6.009, 5.517, 21.863], [2.603, 0.486, 19.799], [5.974, 9.658, 18.055], [4.838, 0.858, 14.989], [4.256, 4.405, 21.573], [6.005, 6.889, 23.331], [6.008, 1.637, 23.326], [5.711, 8.474, 15.118], [8.163, 6.01, 14.178], [4.255, 6.93, 21.376], [5.928, 6.194, 16.111], [4.256, 1.679, 21.372], [9.505, 1.636, 23.331], [0.758, 9.654, 21.571], [2.508, 0.268, 21.857], [0.755, 6.932, 21.382], [2.067, 1.803, 15.144], [7.669, 1.726, 19.224], [7.76, 8.182, 22.962], [0.681, 7.146, 19.335], [2.507, 9.33, 23.384], [0.755, 1.681, 21.374], [4.257, 2.929, 22.958], [9.51, 9.328, 23.387], [9.506, 6.886, 23.34], [3.846, 2.466, 15.485], [9.508, 5.519, 21.866], [0.872, 1.558, 19.13], [0.757, 2.932, 22.96], [6.01, 0.266, 21.856], [2.507, 5.52, 21.865], [9.548, 4.816, 17.756], [6.003, 8.34, 19.59], [6.02, 3.034, 19.124], [9.339, 6.394, 16.285], [5.859, 4.611, 17.645], [4.225, 7.073, 19.28], [4.266, 1.915, 19.222], [6.008, 4.078, 23.386], [5.856, 5.794, 19.659], [6.046, 0.481, 19.705], [4.248, 0.404, 17.829], [6.414, 3.358, 16.174], [9.508, 4.077, 23.388], [7.513, 7.379, 15.564], [2.506, 4.078, 23.388], [4.454, 7.327, 16.006], [4.064, 5.693, 17.759], [0.748, 7.398, 11.931], [9.55, 3.964, 15.612], [7.504, 1.259, 14.248], [0.38, 5.683, 14.122], [9.297, 0.274, 13.787], [6.2, 10.199, 14.31], [9.488, 8.104, 19.243], [2.624, 7.219, 11.522], [8.561, 2.974, 17.909], [2.356, 8.279, 19.09], [8.479, 8.232, 12.1], [4.039, 3.149, 17.439], [0.694, 2.74, 15.821], [7.97, 2.185, 16.043], [7.272, 0.721, 17.401], [2.059, 5.778, 14.76], [2.869, 3.293, 12.099], [2.506, 2.978, 19.431], [2.8, 7.225, 15.453], [2.7, 9.859, 18.188]]}, "run_times": ["melt and quench of 2 cells with the learned potential PET-MAD, 64 runs (166 atoms): 2,485 to 5,979 s each on 4 vCPUs (AMD EPYC, Intel Xeon).", "r²SCAN relaxation, 128 runs (166 atoms): 150 to 1,558 s each on 16 vCPUs (AMD EPYC, Intel Xeon).", "HSE06 single point, 4 runs (166 atoms): 434 to 637 s each on 16 vCPUs (AMD EPYC)."]}